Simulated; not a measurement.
{"formula": "SrCr2SnO6", "space_group": "R3", "property": "magnetic ordering temperature, exchange couplings and magnons", "method": {"name": "r²SCAN+U (U = 1 eV on Cr) fit to collinear orders' energies, with a classical Monte Carlo", "program": "The DFT code and UppASD 6.0.2", "known_error": "On oxides and fluorides with a U it was mostly too low, and came within a quarter of the measured ordering temperature for 7 of 9 in our first test but only 1 of 11 in a second, where it gave 0.1 to 2 times the measured one, and it was far too high for a ferromagnetic iodide."}, "notes": ["The couplings are from the energies of collinear orders, with the relaxed crystal held. 17 runs were made, in cells of up to 20 atoms. The k-meshes have 36 to 98 points.", "The magnons are from linear spin-wave theory without anisotropy.", "The Curie–Weiss temperature is much rougher than an ordering temperature, and can have the wrong sign where couplings compete.", "A coupling's neighbours are the number of such pairs that an atom of its first site has, on average.", "With the same couplings, quantum spins S would have mean-field and Curie–Weiss temperatures (S + 1)/S times as large as these classical ones.", "With a U the couplings and magnons may still be too strong. Classical spins order too low, which can hide that in the temperature.", "An element's sites are numbered as they come in the structure.", "The values leave out spin–orbit coupling.", "The remaining notes are on the crystal's structure and ground state.", "In our tests on oxides, the gap in r²SCAN with a U missed measured ones by 0.5 eV on average, and was about as often too wide as too narrow.", "r²SCAN+U can choose the wrong magnetic order, or give one to a crystal that really has none."], "structure": {"cell": {"a": 5.349, "c": 13.913}, "sites": [["Sr", "3a", 0, 0, 0], ["Cr", "3a", 0, 0, 0.2347], ["Cr", "3a", 0, 0, 0.7384], ["Sn", "3a", 0, 0, 0.5318], ["O", "9b", 0.0336, 0.3331, 0.8151], ["O", "9b", 0.1134, 0.7613, 0.3072]], "relaxed_in": "r²SCAN+U (U = 1 eV on Cr)", "starting_structure": "a calculated one from the Alexandria database"}, "values": {"neel_temperature_K": 61, "mean_field_temperature_K": 94, "curie_weiss_temperature_K": -63, "model_keeps_the_order": true, "magnon_bandwidth_meV": 17, "fastest_magnon_speed_km_per_s": 4.6, "mean_spins_with_what_they_induce_μB": {"Cr1": 3.0, "Cr2": 3.0}, "chief_couplings": [{"pair": "Cr1–Cr2", "distance_Å": 3.83, "neighbours": 3, "spins": "parallel", "J_meV": 1.86}, {"pair": "Cr1–Cr2", "distance_Å": 3.89, "neighbours": 3, "spins": "opposed", "J_meV": -6.59}, {"pair": "Cr1–Cr2", "distance_Å": 6.58, "neighbours": 3, "spins": "parallel", "J_meV": -0.03}, {"pair": "Cr1–Cr2", "distance_Å": 6.62, "neighbours": 3, "spins": "opposed", "J_meV": -0.02}, {"pair": "Cr1–Cr1", "distance_Å": 5.35, "neighbours": 6, "spins": "parallel", "J_meV": -0.42}, {"pair": "Cr1–Cr1", "distance_Å": 5.57, "neighbours": 6, "spins": "opposed", "J_meV": 0.06}, {"pair": "Cr1–Cr1", "distance_Å": 7.72, "neighbours": 6, "spins": "opposed", "J_meV": 0.06}, {"pair": "Cr2–Cr2", "distance_Å": 5.35, "neighbours": 6, "spins": "parallel", "J_meV": -0.08}, {"pair": "Cr2–Cr2", "distance_Å": 5.57, "neighbours": 6, "spins": "opposed", "J_meV": -0.4}, {"pair": "Cr2–Cr2", "distance_Å": 7.72, "neighbours": 6, "spins": "opposed", "J_meV": 0.14}]}, "ground_state": {"method": "r²SCAN+U", "program": "dft", "energy_above_hull_meV_per_atom": 97, "magnetic_order": "antiferromagnetic"}, "notes_on_the_results": {"notes": ["They are fitted to E = −Σ J e·e over pairs of unit vectors, so a positive J favours parallel spins. There are 10 couplings, out to 7.7 Å, which take in those of longer bonds. The fit has no separate term for 2 bonds within that reach. The fit misses the energies by 0.02 meV per spin, where those energies span 25 meV per spin.", "All of one atom's couplings add up to: Cr1 +22.0, Cr2 +26.4 meV. In such a sum each counts as positive where it favours this order. In the model, parallel spins lie 20 meV per spin above this order, with the structure held.", "In the model this order is stable against every small turn, so no spiral, canting or other order lies lower."]}, "run_times": {"this_property": ["r²SCAN+U single point, 7 runs (spin-polarised): from 15 s (10 atoms, 98 k-points) to 28 s (20 atoms, 49 k-points) on 4 vCPUs (AMD EPYC), summing to 2.5 min.", "r²SCAN+U single point, 10 runs (20 atoms, spin-polarised): from 9 s (36 k-points) to 19 s (48 k-points) on 16 vCPUs (AMD EPYC), summing to 2.3 min.", "UppASD, classical Heisenberg Monte Carlo temperature scan with the model's ground state and spin waves (4 spins and 60 couplings per cell, supercells of some thousands of spins): 16 s on 16 vCPUs (Intel Xeon).", "Together these used 51 vCPU-minutes."]}}